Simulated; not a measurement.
{"formula": "Nb6IrPt", "space_group": "Pm-3", "property": "Bader charges", "method": {"name": "r²SCAN, with Bader's analysis of the density", "program": "our DFT code", "known_error": "In our tests on over 100 crystals, our DFT code's and VASP's mean charges of an element differed by 0.01 e in the median, and by about 0.3 e at most, in perchlorates, where our DFT code's match a calculation with all the electrons."}, "notes": ["A Bader charge is not an oxidation state: in a salt it's usually smaller, and in an alloy it also counts how the atoms share the space.", "Our own script averages the atoms' charges, and gives any maximum of the density on a bond between two like atoms of a non-metal or metalloid to those atoms.", "Electrons between the atoms, as in an electride, count as an atom's unless the density has a maximum there.", "The values leave out spin–orbit coupling."], "values": {"mean_charges_e": {"Nb": 0.73, "Ir": -2.26, "Pt": -2.14}, "mean_basin_volumes_Å3": {"Nb": 15.0, "Ir": 23.8, "Pt": 23.3}}, "structure": {"cell": {"a": 5.159}, "sites": [["Nb", "6f", 0.2484, 0, 0.5], ["Ir", "1a", 0, 0, 0], ["Pt", "1b", 0.5, 0.5, 0.5]], "relaxed_in": "r²SCAN", "starting_structure": "a calculated one from the Open Quantum Materials Database"}, "ground_state": {"method": "r²SCAN", "program": "our DFT code", "energy_above_hull_meV_per_atom": 0, "magnetic_order": "none"}, "run_times": {"this_property": ["Our DFT code, r²SCAN single point with Bader charges (8 atoms, 686 k-points): 23 s on 4 vCPUs (AMD EPYC)."]}}